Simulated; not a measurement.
{"formula": "BaSrSnSe4", "space_group": "Ama2", "property": "Pockels effect", "method": {"name": "r²SCAN perturbation theory for χ⁽²⁾, the Raman tensors and the Born charges, and r²SCAN+rVV10 finite displacements for the vibrations at Γ, in a clamped cell at 0 K and at low optical frequency", "program": "The DFT code, with our own scripts for combining those by Veithen, Gonze and Ghosez's formula", "known_error": "In our tests of χ⁽²⁾, from which the electrons' part follows, on 17 crystals with gaps over 1.5 eV in r²SCAN, a main entry was typically 15% from the one measured with infrared light and at worst 3 times it, in NaNO₂, and small entries were far rougher."}, "notes": ["The electrons' response keeps r²SCAN's own gap, which is about 2.4 eV on its k-mesh, though a mesh can miss the band edges. The electrons' part of r doesn't rest on the vibrations, and is given for its own best directions.", "Where a cation has a lone pair, as Pb, Bi and Sn can, r²SCAN can greatly overstate the polar distortion, as it did in PbTiO₃ and Sn₂P₂S₆.", "The values leave out spin–orbit coupling.", "The remaining notes are on the crystal's structure and ground state.", "The gap in r²SCAN+rVV10 is typically 20 to 30% too narrow, by our tests.", "With spin–orbit coupling a gap in r²SCAN+rVV10 is usually too narrow, so it needn't be nearer the real one than the gap without."], "values": {"largest_r_pm_per_V": null, "largest_n3r_pm_per_V": null, "largest_n3r_over_the_permittivity_along_the_field_pm_per_V": null, "largest_electrons_part_pm_per_V": 3.93, "refractive_indices_for_light_polarised": {"along a": 2.326, "along b": 2.292, "along c": 2.371}}, "structure": {"cell": {"a": 10.942, "b": 10.936, "c": 7.542}, "sites": [["Ba", "4a", 0, 0, 0], ["Sr", "4b", 0.25, 0.1944, 0.4575], ["Sn", "4b", 0.25, 0.2788, 0.9792], ["Se", "4b", 0.25, 0.0758, 0.8113], ["Se", "4b", 0.25, 0.4396, 0.7395], ["Se", "8c", 0.0605, 0.2785, 0.1739]], "relaxed_in": "r²SCAN+rVV10", "starting_structure": "a calculated one, made by putting other elements into a structure from the Materials Project or the Crystallography Open Database and relaxing it with the learned potential PET-OMat"}, "ground_state": {"method": "r²SCAN+rVV10", "program": "dft", "energy_above_hull_meV_per_atom": 20, "magnetic_order": "none"}, "notes_on_the_results": {"notes": ["No r is given. A vibration at Γ is imaginary, at 25i cm⁻¹, so in r²SCAN+rVV10 the crystal would distort, unless zero-point motion or heat holds it. The ions' response is given only at a minimum. That vibration's kinetic energy is 52% Sr and 42% Se. Moving the atoms along the vibration at 25i cm⁻¹ would lower the space group to C2."]}, "run_times": {"this_property": ["r²SCAN DFPT Raman tensors and χ⁽²⁾ with their ground state (14 atoms, 48 k-points, further k-points of its own for the field's response): 8.3 min on 16 vCPUs (Intel Xeon).", "r²SCAN+rVV10 finite-difference Γ-point phonons with their ground state (14 atoms, 32 k-points): 2.1 min on 16 vCPUs (AMD EPYC).", "r²SCAN DFPT permittivity and Born charges with their ground state (14 atoms, 32 k-points, further k-points of its own for the field's response): 27 s on 16 vCPUs (AMD EPYC).", "Together these used 2.9 vCPU-hours."]}}